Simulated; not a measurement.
{"formula": "Na2CoSe2", "space_group": "Ibam", "property": "relaxed structure and formation energy", "method": {"name": "r²SCAN", "program": "dft", "known_error": "On compounds other than oxides and halides in our tests, it missed measured formation enthalpies by 0.06 eV per atom and volumes by 1.6% on average. Its competing phases and elements may have used one too. Put on one zero, their energies agreed within 0.13 meV per atom in nine of ten, but about one magnetic run in fifty ended in another state."}, "notes": ["A learned potential took the relaxation's first steps, and DFT finished it. No distortion of lower symmetry was looked for, except any that an order of spins or orbitals brings, so the crystal may be unstable against one.", "The hull is built from a list of measured and predicted phases of these elements, in the same method. Most of those were relaxed by a learned potential and then loosely by DFT, which in a few left the potential's cell as it was.", "In our tests the cohesive energies of 22 transition metals missed by 0.4 eV per atom on average, and a compound carries its elements' errors in proportion.", "Our list of phases has no other structure of this formula, so none was compared.", "r²SCAN can choose the wrong magnetic order, or give one to a crystal that really has none."], "caution": "Some of these results are doubtful; see the notes after them.", "values": {"formation_energy_eV_per_atom": -0.905, "energy_above_hull_meV_per_atom": 0, "cohesive_energy_eV_per_atom": 3.29, "band_gap_eV": 1.33, "gap_is_direct": false, "least_direct_gap_eV": 1.46, "density_g_per_cm3": 3.81, "volume_Å3_per_atom": 22.92, "magnetic_order": "antiferromagnetic", "kind_of_order_is_decided_in_this_method": true, "net_moment_μB_per_formula_unit": 0.0, "dimensions_of_bonding": 3, "is_polar": false, "nearest_neighbours_Å": {"Co–Se": 2.42, "Na–Se": 2.92}, "neighbours": {"Na": "5 Se at 2.92 to 3.12 Å and 2 Co at 3.13 Å [1 more Se at 3.57 Å]", "Co": "4 Se at 2.42 Å, 2 Co at 2.99 Å and 4 Na at 3.13 Å [CoSe₄ tetrahedron, angles 104 to 113°]", "Se": "2 Co at 2.42 Å (76° apart) and 5 Na at 2.92 to 3.12 Å"}, "shortest_distances_of_other_pairs_Å": {"Na–Na": 3.67}, "lowest_mixture_of_other_formulas": [{"formula": "Na2Co2Se3", "space_group": "C2/c", "share_of_atoms": 0.56, "formation_energy_eV_per_atom": -0.738, "structure_is_by_analogy": true}, {"formula": "Na6CoSe4", "space_group": "P6_3mc", "share_of_atoms": 0.44, "formation_energy_eV_per_atom": -1.104, "structure_is_from": "the Materials Project"}], "energy_above_that_mixture_meV_per_atom": -6}, "structure": {"cell": {"a": 6.499, "b": 11.786, "c": 5.984}, "sites": [["Na", "8j", 0.1632, 0.3591, 0], ["Co", "4a", 0, 0, 0.25], ["Se", "8j", 0.2097, 0.1127, 0]], "relaxed_in": "r²SCAN", "before_relaxation": {"source": "a calculated one from the Materials Project", "space_group": "Ibam", "cell": {"a": 6.501, "b": 12.053, "c": 5.83}, "sites": [["Na", "8j", 0.17, 0.3578, 0], ["Co", "4a", 0, 0, 0.25], ["Se", "8j", 0.21, 0.1132, 0]]}}, "notes_on_the_results": {"notes": ["Through its 5 Se, Na shares edges with 7 Na and 2 Co, and corners with 6 Na (Na–Se–Na 90 to 170°) and 6 Co. Through its 4 Se, Co shares edges with 4 Na and 2 Co, and corners with 12 Na.", "The formation energy is relative to bcc Na, ferromagnetic fcc Co (lower in r²SCAN than its usual form) and trigonal Se.", "The relaxed crystal is itself among the listed phases, one from the Materials Project, and the Materials Project or the COD lists a sample in its space group.", "The band gap is indirect, from the zone-boundary point k = (0.5, 0.5, 0.5) to the zone-boundary point k = (0.5, 0.5, 0). The least direct gap lies at the zone-boundary point k = (0.5, 0.5, 0.5). Here k is in the reciprocal axes of the conventional cell.", "Without a U, the gap in r²SCAN of a compound with moments on an open d shell can be several times too narrow."]}, "run_times": {"relaxation_and_ground_state": ["r²SCAN single point, 8 runs (10 atoms): from 8 s (75 k-points, light settings) to 39 s (200 k-points, spin-polarised) on 4 vCPUs (AMD EPYC), summing to 2.6 min.", "r²SCAN single point, 7 runs (spin-polarised): from 10 s (20 atoms, 48 k-points, light settings) to 18 s (20 atoms, 64 k-points, light settings) on 16 vCPUs (AMD EPYC), summing to 95 s.", "r²SCAN relaxation, 2 runs (10 atoms, spin-polarised): 8 s (75 k-points, 5 steps) and 13 s (48 k-points, 6 steps) on 16 vCPUs (AMD EPYC).", "r²SCAN single point with band energies, 3 runs (10 atoms, 200 k-points, spin-polarised): from 16 s (bands at 10 k-points) to 27 s (bands at 66 k-points) on 16 vCPUs (AMD EPYC), summing to 65 s.", "Together these used 59 vCPU-minutes."]}}